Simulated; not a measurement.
{"title": "A matched pair for the selective deposition of HfO₂: HfCl₄, with IMe as the inhibitor, on Cu(111) and on HfO₂", "precursor": "HfCl₄ [hafnium tetrachloride]", "inhibitor": "IMe [1,3-dimethylimidazol-2-ylidene]", "co-reactant": "H₂O [water]", "series": ["Selective deposition: HfCl₄ [hafnium tetrachloride], after each inhibitor, on two surfaces. The first is bare Cu(111), and the second is amorphous HfO₂ with 6.7 OH per nm²"], "method": "Plane-wave PAW DFT, on periodic slabs. Learned potentials quenched any glass and proposed the poses and paths, and r²SCAN+rVV10 refined the lowest, so it gives the structures, bond lengths and charges. The other functionals' energies are single points on those structures, with hybrids only where the slab has a gap. A lower pose or path may exist, and only a few sorts of first reaction were searched. On a layer those were up to three sorts at what is left of the surface, and one attack on the inhibitor.", "known_errors": "Such calculations failed our test of whether they predict a measured selectivity. A kinetic rule, which we fixed beforehand, turned their energies into a call of growth on one surface, on the other, or with no selectivity. It was right for 22 of 50 published cases (44%), where always saying “no selectivity” is right for 25. Of the 25 selective cases it got 6 and had 3 backwards, and it called 9 of the other 25 selective. Where all the functionals agreed it was right for 19 of 38. On 24 further cases it got 11, as does that same guess. This tests the slabs, the energies and that rule together, and says nothing of any one energy's accuracy. The simpler comparisons of rates that are given here weren't tested themselves, and neither they nor the methods' agreement should be read as a forecast of whether or where a film grows. Each surface is one small, ideal patch, which is taken to stay as it is. A rate is that of the most reactive site that was found, however scarce, so a face with few such sites can seem as reactive as one with many. Steps, grain boundaries, dirt, later reactions, the precursor's decomposition in the gas and the growth of nuclei are left out, so a ratio of first steps' rates isn't a film's selectivity. This method's transition states missed our check against measurements: r²SCAN+rVV10 put 18 of 19, mostly of small molecules on silicon and metals, lower against the gas than experiments do, and was off by 0.38 eV on average (76% of their mean size, or 3.7 decades in a rate at 250 °C), and rev-vdW-DF2 by 0.30 eV (59%). A second check judged r²SCAN+rVV10's mean errors by pass marks that we fixed beforehand. Its measurements are mostly of small molecules, and its desorptions mostly of weakly bound ones, near 200 K. The 55 free-energy barriers to desorption from metals were 22% off, mostly too high, which passes, but is no better than guessing one value for all (rev-vdW-DF2 was 30% off, mostly too low, and misses). Without Au and Ag r²SCAN+rVV10's error is 32%, which would miss. The 31 on bare oxides and graphite were 18% off, which passes (rev-vdW-DF2 was 29% off, and misses). The 20 prefactors of desorption were 1.5 decades off, mostly too high, which only just passes, but is no better than guessing one value for all. The 16 free-energy barriers to a first reaction on metals were 26% off, mostly too low, which misses (rev-vdW-DF2 was 26% off, mostly too low, and misses). The 14 free-energy barriers to a layer's decomposition on metals were 51% off, mostly too high, which misses, and is no better than guessing one value for all (rev-vdW-DF2 was 50% off, and misses). The worst was four times too high, in a perfect layer that left its fragments no free site, and 3 more layers gave no value. The 10 chances that a precursor reacts at a collision were 4.2 decades off, too high in 8, which misses, and is no better than guessing one value for all (rev-vdW-DF2 was 4.0 decades off, too high in 8, and misses). About half of those references are our estimates from the dose that saturates a face, whereas the calculation is for its best site. The 12 chances that H₂ or CH₄ reacts at a collision with a metal were 1.6 decades off, too high in 12, which passes (rev-vdW-DF2 was 1.0 decades off, too high in 10, and passes). The 43 full layers' densities were 27% off, which misses. On metals the outcome was right for 42 of 43 molecules that react on heating, and 18 of 27 that leave whole, which misses. Another 5 of its slowest cases hadn't ended. No rate was checked for a precursor of Mo, Ru or Hf, on a native oxide, or for any precursor on a layer.", "definitions": "Energies are electronic ones, in eV, with no zero-point term. A binding energy, a top and a reaction energy count from the surface and the molecule apart, and are negative where they lie lower. A reaction's top is its highest saddle, or what stands in for one, and its products may lie higher still. Its barrier is that top above the whole molecule's bound state, as it's given. No barrier was searched between that state and the gas or a path's start, so the desorption barrier is taken as the binding's size. A reaction's values are those of the site where its path was followed, and its product may lie lower at another. A table of the fastest reaction's rates takes each method's own fastest at each temperature. But on a layer each reaction's way in from the gas was followed too, and gives the top where it's the harder step. A layer's loss counts from the intact layer, with any co-reactant apart. It's that of one of the better-held molecules, so a weaker one may go sooner, and the last ones later. A method that has no value for it is given r²SCAN+rVV10's in the fates. Those and the uptakes are a freshly dosed layer's, before any co-reactant. A star marks what is bound to the surface, and ·H a molecule or ligand that has taken up a hydrogen.", "rates": {"about": "Rates are by transition-state theory, from each named method's energies on r²SCAN+rVV10's structures, with a value for each temperature. The spread is the range of the methods' logarithms. rev-vdW-DF2 and optB88-vdW are close kin, so their agreement shows little. Gases are ideal, with their translation, rigid rotation, symmetry number and spin. Calculated vibrations are r²SCAN+rVV10's harmonic ones, of the whole molecule and of the surface's light atoms that it engages. A small imaginary one counts as real, and any under 50 cm⁻¹ is raised to that. Vibrations from the clean face are r²SCAN+rVV10's harmonic ones for the same sort of state without the inhibitor, so they leave out any entropy that crowding takes. Estimated vibrations come from a rule of ours, which turns a gas's rigid motions into soft vibrations and is fitted to calculated ones, so their prefactors are only typical ones. On 919 calculated states, most of them outside that fit, it misses the free energy's thermal part by 12% on average (about 13-fold in a rate at 280 °C), and by far more with bulky ligands, so it's shifted to match a like calculated state where there is one. Every site is taken to cover 0.2 nm², to match the calculated one, to ignore its neighbours and to trap each molecule that strikes it while it's empty. Desorption follows from that by detailed balance. “At once” marks a constant over kT/h, about 10¹³ s⁻¹, where this theory fails and no spread is given. A reaction's rate is how fast an unreacted site is converted for good, if that were its only reaction. A product can fall back until its by-product leaves, or until a further step uses it up, which is assumed to take a second. Only the time that a site spends unreacted is counted, so a rate can exceed that step's. A layer's group that leaves as a molecule counts as lost only once it's in the gas. An H atom that splits off an arriving molecule on a metal is assumed not to return. The rate includes the wait for a molecule, so it can't exceed the collisions, and methods that all reach that limit may still differ on the barrier. Tunnelling, other conformers and a weakly bound molecule's free gliding are left out, so the spread isn't the whole error. These are single steps on an ideal face, and not rates of growth.", "celsius": [150, 250, 350], "pressures_Pa": {"precursor": 10, "inhibitor": 100, "co-reactant": 100}}, "surfaces": {"Cu(111)": {"is": "bare Cu(111)", "work_function_eV": {"r²SCAN+rVV10": 4.93}}, "HfO₂": {"is": "amorphous HfO₂ with 6.7 OH per nm²", "note": "This is one patch of 1.2 nm² of one glass, whose sites differ from each other and from other patches'.", "slab's_band_edges_from_the_vacuum_eV": {"r²SCAN+rVV10": {"highest_filled": -5.69, "lowest_empty": -1.4}, "HSE06-D3(BJ)": {"highest_filled": -6.39, "lowest_empty": -1.07}}}}, "precursor_on_the_clean_surfaces": {"Cu(111)": {"cell": "0.88 nm², 64 atoms before the gas, 4×4 k-points and 510 eV", "whole_molecule": {"held_by": "4 bonds between its Hf and the face's Cu and 3 bonds between its Cl and the face's Cu", "shortest_distances_Å": {"its Hf to the face's Cu": 2.51, "its Cl to the face's Cu": 2.43}, "its_most_stretched_bond": "Hf–Cl, by 8%", "bader_charge_of_the_bound_molecule_e": -0.3, "binding_energy_eV": {"r²SCAN+rVV10": -1.24, "rev-vdW-DF2": -0.72, "optB88-vdW": -0.78, "spread": "0.52 eV (42%)"}, "vibrations": "calculated", "desorption": {"log10_prefactor_per_second_at_250_C": 16.5, "log10_rate_constant_per_second": {"r²SCAN+rVV10": [3.0, 5.6, 7.4], "rev-vdW-DF2": [9.2, 10.6, 11.6], "optB88-vdW": [8.5, 10.1, 11.1], "spread": [6.2, 5.0, 4.2]}}}, "fastest_reaction_by_r²SCAN+rVV10_at_250_C": {"equation": "HfCl₄ → HfCl₃* + Cl*", "doubts": ["Some of these results are doubtful; see the notes after them."], "sort": "scission of its Hf–Cl bond", "lengths_at_its_top_Å": {"Hf–Cl, parting": 2.95}, "bader_charge_of_the_gas's_atoms_at_its_end_e": -0.21, "reaction_energy_eV": {"r²SCAN+rVV10": -1.19, "rev-vdW-DF2": -0.71, "optB88-vdW": -0.77, "spread": "0.48 eV (40%)"}, "vibrations": "calculated", "log10_prefactor_per_second_at_250_C": 12.8, "notes_on_the_results": {"doubts": ["By r²SCAN+rVV10 at 250 °C its product mostly falls back, so its rate rests on the assumed further step, and would be higher if that is quicker, as when its parts move apart on the metal or one of them desorbs."]}}}, "HfO₂": {"cell": "1.19 nm², 105 atoms before the gas, 1×1 k-points and 540 eV", "whole_molecule": {"held_by": "2 bonds between its Hf and the face's O, 1 bond between its Cl and the face's Hf and 2 hydrogen bonds between its Cl and the face's H", "shortest_distances_Å": {"its Hf to the face's O": 2.13, "its Cl to the face's Hf": 2.75, "its Cl to the face's H": 2.24}, "its_most_stretched_bond": "Hf–Cl, by 9%", "bader_charge_of_the_bound_molecule_e": -0.12, "binding_energy_eV": {"r²SCAN+rVV10": -2.85, "rev-vdW-DF2": -2.36, "optB88-vdW": -2.59, "HSE06-D3(BJ)": -3.03, "ωB97M-V": -3.01, "spread": "0.67 eV (24%)"}, "vibrations": "calculated", "desorption": {"log10_prefactor_per_second_at_250_C": 17.6, "log10_rate_constant_per_second": {"r²SCAN+rVV10": [-15.0, -8.7, -4.5], "rev-vdW-DF2": [-9.2, -4.1, -0.6], "optB88-vdW": [-11.9, -6.3, -2.5], "HSE06-D3(BJ)": [-17.2, -10.5, -6.0], "ωB97M-V": [-16.9, -10.3, -5.9], "spread": [8.0, 6.4, 5.4]}}}, "fastest_reaction_by_r²SCAN+rVV10_at_250_C": {"equation": "O–H* + HfCl₄ → O–HfCl₃* + HCl", "sort": "exchange of its Cl with the face's O–H", "lengths_at_its_top_Å": {"O–H, parting": 1.39, "H–Cl, forming": 1.43, "Hf–O, forming": 1.88}, "reaction_energy_with_the_by_product_in_the_gas_eV": {"r²SCAN+rVV10": -1.53, "rev-vdW-DF2": -1.23, "optB88-vdW": -1.38, "HSE06-D3(BJ)": -1.68, "ωB97M-V": -1.65, "spread": "0.45 eV (29%)"}, "desorption_barrier_of_the_by_product_eV": {"r²SCAN+rVV10": 0.39, "rev-vdW-DF2": 0.37, "optB88-vdW": 0.41, "HSE06-D3(BJ)": 0.42, "ωB97M-V": 0.34, "spread": "0.08 eV (21%)"}, "vibrations": "calculated", "log10_prefactor_per_second_at_250_C": 12.5}, "other_reactions": [{"equation": "HfCl₄ → HfCl₃* + Cl*", "r²SCAN+rVV10": {"reaction_energy_eV": -2.65}, "notes_on_the_results": {"doubts": ["At 250 °C its product mostly falls back."]}}]}}, "inhibitor_on_the_clean_surfaces": {"Cu(111)": {"cell": "0.88 nm², 64 atoms before the gas, 4×4 k-points and 510 eV", "whole_molecule": {"held_by": "1 bond between its C and the face's Cu", "shortest_distances_Å": {"its C to the face's Cu": 1.98}, "bader_charge_of_the_bound_molecule_e": 0.11, "binding_energy_eV": {"r²SCAN+rVV10": -1.77, "rev-vdW-DF2": -1.48, "optB88-vdW": -1.54, "spread": "0.29 eV (16%)"}, "vibrations": "calculated", "desorption": {"log10_prefactor_per_second_at_250_C": 17.2, "log10_rate_constant_per_second": {"r²SCAN+rVV10": [-2.7, 1.2, 3.7], "rev-vdW-DF2": [0.8, 3.9, 6.1], "optB88-vdW": [0.0, 3.3, 5.5], "spread": [3.5, 2.7, 2.4]}}}, "fastest_reaction_by_r²SCAN+rVV10_at_250_C": {"equation": "IMe → C₅H₇N₂* + H*, by C–H scission", "doubts": ["Some of these results are doubtful; see the notes after them."], "sort": "scission of one of its C–H bonds", "lengths_at_its_top_Å": {"C–H, parting": 1.64}, "bader_charge_of_the_gas's_atoms_at_its_end_e": -0.54, "reaction_energy_eV": {"r²SCAN+rVV10": -1.54, "rev-vdW-DF2": -1.08, "optB88-vdW": -1.08, "spread": "0.46 eV (30%)"}, "vibrations": "calculated", "log10_prefactor_per_second_at_250_C": 12.3, "notes_on_the_results": {"doubts": ["By r²SCAN+rVV10 at 250 °C its H could return within a second, so its rate holds only if that H is carried off."]}}}, "HfO₂": {"cell": "1.19 nm², 105 atoms before the gas, 1×1 k-points and 540 eV", "whole_molecule": {"held_by": "1 bond between its C and the face's Hf", "shortest_distances_Å": {"its C to the face's Hf": 2.48}, "bader_charge_of_the_bound_molecule_e": 0.09, "binding_energy_eV": {"r²SCAN+rVV10": -1.7, "rev-vdW-DF2": -1.5, "optB88-vdW": -1.74, "HSE06-D3(BJ)": -1.81, "ωB97M-V": -1.78, "spread": "0.31 eV (18%)"}, "vibrations": "calculated", "desorption": {"log10_prefactor_per_second_at_250_C": 17.8, "log10_rate_constant_per_second": {"r²SCAN+rVV10": [-0.9, 2.7, 5.1], "rev-vdW-DF2": [1.5, 4.6, 6.7], "optB88-vdW": [-1.3, 2.4, 4.8], "HSE06-D3(BJ)": [-2.2, 1.6, 4.2], "ωB97M-V": [-1.9, 1.9, 4.5], "spread": [3.7, 3.0, 2.5]}}}, "fastest_reaction_by_r²SCAN+rVV10_at_250_C": {"equation": "O–H* + IMe → O* and (IMe·H)* (one of its paths)", "doubts": ["Some of these results are doubtful; see the notes after them."], "sort": "protonation of its carbene by the face's O–H", "lengths_at_its_top_Å": {"O–H, parting": 1.13, "H–C, forming": 1.52}, "bader_charge_of_the_gas's_atoms_at_its_end_e": 0.69, "reaction_energy_eV": {"r²SCAN+rVV10": -1.86, "rev-vdW-DF2": -1.78, "optB88-vdW": -2.04, "HSE06-D3(BJ)": -1.9, "ωB97M-V": -1.8, "spread": "0.26 eV (14%)"}, "vibrations": "calculated", "log10_prefactor_per_second_at_250_C": 13.1, "notes_on_the_results": {"doubts": ["By r²SCAN+rVV10 at 250 °C its product mostly falls back, so its rate rests on the assumed further step, and would be higher if that is quicker."]}}, "other_reactions": [{"equation": "O–H* + IMe → O* and (IMe·H)* (one of its paths)", "doubts": ["Some of these results are doubtful; see the notes after them."], "r²SCAN+rVV10": {"reaction_energy_eV": -1.51}, "notes_on_the_results": {"doubts": ["No barrier was found.", "At 250 °C its product mostly falls back.", "Its reaction energy is that of a lower form of the product, to which no way was calculated."]}}]}}, "inhibitor_layers": {"Cu(111)": {"form": "a layer of C₅H₇N₂ from IMe, held by C–Cu bonds (IMe → C₅H₇N₂* + ½ H₂)", "molecules_in_the_cell": 5, "molecules_per_nm2": 3.4, "height_Å": 5.3, "bonds_to_the_face": {"C–Cu": {"for_each_molecule": 2.0, "mean_Å": 1.99}}, "share_of_the_face_hidden_from_above": 0.92, "widest_opening_from_above_Å": 1.2, "widest_opening_with_one_missing_Å": 2.2, "energy_of_adding_the_first_eV": {"r²SCAN+rVV10": -1.26, "rev-vdW-DF2": -0.97, "optB88-vdW": -1.02, "spread": "0.29 eV (23%)"}, "loss_by_H₂O": {"equation": "C₅H₇N₂* + H₂O → IMe + OH*", "doubts": ["Some of these results are doubtful; see the notes after them."], "reaction_energy_with_the_by_product_in_the_gas_eV": {"r²SCAN+rVV10": 0.61, "rev-vdW-DF2": 0.49, "optB88-vdW": 0.54, "spread": "0.12 eV (20%)"}, "vibrations": "calculated", "log10_rate_per_molecule_per_second": {"r²SCAN+rVV10": [-1.8, -1.2, -0.7], "rev-vdW-DF2": [-3.7, -2.7, -2.0], "optB88-vdW": [-3.1, -2.2, -1.6], "spread": [1.9, 1.5, 1.3]}, "notes_on_the_results": {"doubts": ["The layer is crowded, in that its weakest molecule gains 0.6 eV less than a lone one in r²SCAN+rVV10. Any one molecule's loss can relieve that, so a fast loss may only thin the layer."]}}}, "HfO₂": {"form": "a layer of C₅H₉N₂ from IMe, in place of some of the face's H (IMe + H* → C₅H₉N₂*)", "doubts": ["Some of these results are doubtful; see the notes after them."], "molecules_in_the_cell": 1, "molecules_per_nm2": 0.8, "height_Å": 2.0, "share_of_the_face_hidden_from_above": 0.33, "widest_opening_from_above_Å": 7.9, "face's_protons_left_in_the_cell": {"O–H": 7}, "energy_of_adding_the_first_eV": {"r²SCAN+rVV10": -1.89, "rev-vdW-DF2": -1.8, "optB88-vdW": -2.07, "HSE06-D3(BJ)": -1.92, "ωB97M-V": -1.84, "spread": "0.27 eV (14%)"}, "notes_on_the_results": {"doubts": ["The layer that we call full hides 33% of the face, not counting the face's own groups, and has an opening 7.9 Å wide. One more molecule can be added, and only our criterion on its energy stops the layer there."]}}}, "precursor_on_a_full_layer": {"HfO₂": {"note": "These take the layer as given, though r²SCAN+rVV10 doesn't show it to stay at 250 or 350 °C.", "cell": "1.19 nm², with 120 atoms in the slab and its layer, 1×1 k-points and a cutoff of 540 eV", "not_searched": ["No attack on the inhibitor was searched, since none of the usual sorts suits it and this precursor."], "whole_molecule": {"held_by": "bonding of its Hf to the face's O, bonding of its Cl to the face's Hf and hydrogen bonding of its Cl to the face's H", "shortest_distances_Å": {"its Cl to the face's Hf": 2.87, "its Hf to the face's O": 2.1}, "height_of_its_Hf_above_the_undisturbed_layer's_highest_heavy_atom_Å": 0.3, "bader_charge_of_the_bound_molecule_e": -0.18, "binding_energy_eV": {"r²SCAN+rVV10": -3.28, "rev-vdW-DF2": -2.82, "optB88-vdW": -3.06, "HSE06-D3(BJ)": -3.48, "ωB97M-V": -3.44, "spread": "0.66 eV (20%)"}, "vibrations": "estimated", "desorption": {"log10_prefactor_per_second_at_250_C": 18.2, "log10_rate_constant_per_second": {"r²SCAN+rVV10": [-20.7, -13.3, -8.2], "rev-vdW-DF2": [-15.2, -8.8, -4.4], "optB88-vdW": [-18.1, -11.2, -6.5], "HSE06-D3(BJ)": [-23.1, -15.2, -9.8], "ωB97M-V": [-22.5, -14.7, -9.5], "spread": [7.9, 6.4, 5.4]}}}, "other_reactions": [{"equation": "HfCl₄ → HfCl₃* + Cl*", "doubts": ["Some of these results are doubtful; see the notes after them."], "notes_on_the_results": {"doubts": ["Its top is a constrained structure, and no saddle.", "At 250 °C its product mostly falls back.", "No top was located before its product, and none is given. A constrained structure beyond that product stands in for one in its rates, which would be about the same without it."]}}]}}, "precursor_on_a_layer_with_one_molecule_missing": {"Cu(111)": {"not_searched": ["No attack on the inhibitor was searched, since none of the usual sorts suits it and this precursor."], "whole_molecule": {"held_by": "bonding of its Hf to the face's Cu and bonding of its Cl to the face's Cu", "shortest_distances_Å": {"its Hf to the face's Cu": 2.8}, "height_of_its_Hf_above_the_undisturbed_layer's_highest_heavy_atom_Å": -1.9, "bader_charge_of_the_bound_molecule_e": -0.41, "binding_energy_eV": {"r²SCAN+rVV10": -1.33, "rev-vdW-DF2": -0.74, "optB88-vdW": -0.87, "spread": "0.59 eV (44%)"}, "vibrations": "estimated", "desorption": {"log10_prefactor_per_second_at_250_C": 16.8, "log10_rate_constant_per_second": {"r²SCAN+rVV10": [1.8, 4.7, 6.6], "rev-vdW-DF2": [8.7, 10.3, 11.3], "optB88-vdW": [7.2, 9.1, 10.3], "spread": [6.9, 5.6, 4.7]}}}, "fastest_reaction_by_r²SCAN+rVV10_at_250_C": {"equation": "HfCl₄ → HfCl₃* + Cl*", "doubts": ["Some of these results are doubtful; see the notes after them."], "sort": "scission of its Hf–Cl bond", "lengths_at_its_top_Å": {"Hf–Cl, parting": 3.58}, "reaction_energy_eV": {"r²SCAN+rVV10": -1.38, "rev-vdW-DF2": -0.73, "optB88-vdW": -0.85, "spread": "0.65 eV (47%)"}, "vibrations": "from the clean face and estimated", "log10_prefactor_per_second_at_250_C": 13.1, "notes_on_the_results": {"doubts": ["By r²SCAN+rVV10 at 250 °C its product mostly falls back, so its rate rests on the assumed further step, and would be higher if that is quicker, as when its parts move apart on the metal or one of them desorbs.", "The search moved inhibitors by up to 3.2 Å across the face, and the energies include that. No barrier to those moves was calculated, so the layer may block more than this shows."]}}}, "HfO₂": "The cell holds one molecule, so this is the clean surface."}, "comparison": {"about": "These are calculated steps on ideal slabs, and no forecast of whether or where a film grows, even where the methods agree. A rule that we built on such steps called 22 of 50 published cases of selective deposition rightly (44%), where always saying “no selectivity” gets 25. What follows comes from the same states as the rates above. The precursor's uptake is how often an empty site gains it for at least a second. Where the bound molecule stays that long, every collision is assumed to count, less any that a calculated saddle before that state turns back. Otherwise it's the collisions times the chance of its likeliest reaction that leaves its central atom there. It has a range where a product can fall back or carry that atom off, or where the whole molecule, if it ignored its neighbours, would fill most sites but leaves within a second, as the further step that uses that state up takes a second or no time. Where r²SCAN+rVV10 has a by-product leave within that second, its calculated exit is the further step, and gives no range. By our own criterion the inhibitor stays where a lone molecule takes the layer's form within 100 s at 100 Pa, and then can't return to the gas within a second. A form that loses an H to a metal, or an acidic one to a bare metallic nitride's N or a metal's adsorbed O (whose hop to the metal is assumed), stays instead unless it's over 0.2 eV uphill in free energy, with that H adsorbed or gone as H₂ at 0.1 Pa, and always where we lack the H's energy. The layer is then taken to be complete, unless heat removes one of its molecules, or takes one over the top of a scission on a metal (other than a β hydrogen's), within a second, which may only thin it, and the precursor then has no rate. Nor has it where a form that wouldn't last crosses such a top, or loses one of two fragments other than H, sooner than it returns to the gas. Otherwise, where no form stays the surface is taken to be clean, though a few molecules may still break there, and where only another form does, whose layer wasn't calculated, the precursor has no rate. A layer is full by our own cut-off on what a further molecule gains, and a missing molecule's site is as it was before the inhibitor came. Further bonds, cross-links and reactions of a molecule's leftover ligands are left out, and only a few sorts of loss were searched. A form that has given off a by-product is assumed not to return, though on a hydroxylated oxide it might, by taking a neighbouring OH's proton.", "the_inhibitor's_fate": {"Cu(111)": {"note": "These leave out its decomposition, which has no calculated rate.", "r²SCAN+rVV10": ["stays unless it decomposes", "stays unless it decomposes", "stays unless it decomposes"], "rev-vdW-DF2": ["stays but may not fill its layer", "stays but may not fill its layer", "stays but may not fill its layer"], "optB88-vdW": ["stays unless it decomposes", "stays but may not fill its layer", "stays but may not fill its layer"]}, "HfO₂": {"note": "These leave out its decomposition, which has no calculated rate.", "r²SCAN+rVV10": ["stays", "doesn't stay", "doesn't stay"], "rev-vdW-DF2": ["stays", "doesn't stay", "doesn't stay"], "optB88-vdW": ["stays", "stays", "doesn't stay"], "HSE06-D3(BJ)": ["stays", "doesn't stay", "doesn't stay"], "ωB97M-V": ["stays", "doesn't stay", "doesn't stay"]}}, "log10_of_the_precursor's_uptake_on_Cu(111)_over_that_on_HfO₂": {"without the inhibitor": {"r²SCAN+rVV10": ["-3.0 to 0.0", "-5.5 to 0.0", "-7.2 to 0.0"], "rev-vdW-DF2": ["-8.8 to 0.0", "-10.2 to 0.0", "-11.1 to -0.1"], "optB88-vdW": ["-8.1 to 0.0", "-9.6 to 0.0", "-10.6 to 0.0"], "spread": [5.8, 4.7, 3.9]}}, "at_250_C": {"the inhibitor": "By r²SCAN+rVV10, on Cu(111) the inhibitor stays unless it decomposes, and on HfO₂ it doesn't stay. On Cu(111) the layer's form lasts only if the H that it loses is carried off. On Cu(111) H₂O removes a better-held molecule of the layer in about 10^1 s (C₅H₇N₂* + H₂O → IMe + OH*, +0.6 eV), which may only thin it, as it's crowded. What that leaves can differ from the calculated gap. On Cu(111) no rate is given for the layer's loss by heat. By optB88-vdW, on HfO₂ it stays.", "without the inhibitor": "By r²SCAN+rVV10, on Cu(111) the precursor is taken up by reacting (HfCl₄ → HfCl₃* + Cl*), at about 10^-1 s⁻¹, or at about 10^4 s⁻¹ if that product, which can fall back, is used up at once. On HfO₂ the precursor binds by 2.8 eV and stays, and is assumed to be taken up at every collision, which is an upper limit, as any barrier on its way in is left out. Its calculated uptake is left undecided between the two by all 3 methods."}}, "run_times": {"about": "Measured hours of all the calculations that this pair draws on, most of which other records share. A card is a GPU.", "programs": ["dft", "dft", "PET-MAD-S 1.6.0", "dft-python", "simple-dftd3 1.7"], "r²SCAN+rVV10": {"core_hours": 992.78}, "rev-vdW-DF2": {"core_hours": 139.02}, "optB88-vdW": {"core_hours": 125.21}, "HSE06-D3(BJ)": {"core_hours": 49.47, "card_hours": 0.12}, "ωB97M-V": {"core_hours": 108.18, "card_hours": 0.28}, "searches, and other runs": {"core_hours": 333.33, "card_hours": 0.21}}}